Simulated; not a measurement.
{"formula": "MgTi4S8", "space_group": "C2/m", "property": "Bader charges", "method": {"name": "r²SCAN, with Bader's analysis of the density", "program": "our DFT code", "known_error": "In our tests on over 100 crystals, our DFT code's and VASP's mean charges of an element differed by 0.01 e in the median, and by about 0.3 e at most, in perchlorates, where our DFT code's match a calculation with all the electrons."}, "notes": ["Sites are numbered by element in the order of the structure's list, and are given only where an element's atoms differ by 0.05 e or more.", "A Bader charge is not an oxidation state: in a salt it's usually smaller, and in an alloy it also counts how the atoms share the space.", "Our own script averages the atoms' charges, and gives any maximum of the density on a bond between two like atoms of a non-metal or metalloid to those atoms.", "Electrons between the atoms, as in an electride, count as an atom's unless the density has a maximum there."], "caution": "The crystal's structure or ground state is in some doubt; see the notes after the results.", "structure": {"cell": {"a": 11.857, "b": 6.86, "c": 8.494, "beta": 133.52}, "sites": [["Mg", "2a", 0, 0, 0], ["Ti", "4h", 0, 0.2591, 0.5], ["Ti", "4i", 0.2607, 0, 0.515], ["S", "4i", 0.0261, 0, 0.7237], ["S", "4i", 0.4647, 0, 0.2629], ["S", "8j", 0.2173, 0.247, 0.2649]], "relaxed_in": "r²SCAN", "starting_structure": "a calculated one from the Alexandria database"}, "values": {"mean_charges_e": {"Mg": 1.71, "Ti": 1.8, "S": -1.11}, "charges_of_unlike_sites_e": {"S1": -1.16, "S2": -0.99, "S3": -1.16}, "mean_basin_volumes_Å3": {"Mg": 5.7, "Ti": 8.9, "S": 26.1}}, "ground_state": {"method": "r²SCAN", "program": "our DFT code", "energy_above_hull_meV_per_atom": 2, "magnetic_order": "none"}, "notes_on_the_results": {"notes": ["The remaining notes are on the crystal's structure and ground state.", "Learned potentials relaxed some other structures of this formula and put them higher, and DFT didn't calculate them, so one may still be lower."]}, "run_times": {"this_property": ["Our DFT code, r²SCAN single point with Bader charges (13 atoms, 360 k-points): 14 s on 16 vCPUs (AMD EPYC)."]}}